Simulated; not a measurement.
{"material": "Pd on CdTe(001)", "family": "semiconductors under one contact", "design": {"semiconductor": "CdTe", "face": "(001)", "contact": "Pd"}, "name": "Pd on CdTe(001)", "semiconductor": "CdTe", "semiconductor_face": "(001)", "contact": "Pd", "contact_structure": "fcc", "contact_space_group": "Fm-3m", "spin": "none, so any magnetic order is left out", "terminating_element": null, "segregated_element": null, "method": "Periodic cells of alternating semiconductor and contact, each with two interfaces and its own orientation of the contact, which takes the strain. The learned potential PET-MAD chose each cell's endings and arrangement. Our DFT code then relaxed all but the semiconductor's middle in r²SCAN (PAW, 480 eV). A barrier joins r²SCAN's Fermi level to the bulk's HSE06 band edges through the electrostatic potential in that middle, with spin–orbit coupling in the valence edge. It and the interface energy are means of the cell's two interfaces. The interface energy is against the bulk semiconductor and the strained contact, whose strain energy is the learned potential's, at the chemical potentials given, which are in the middle of any range that is left free, and against the pure element for any added atoms. That with no reservoir has each cell at the potentials that favour it least, of those that the two crystals allow. A relaxation has settled once its forces are under 0.12 eV/Å and the next step promises under 0.03 eV, or once they are under 0.35 eV/Å and two steps have gained under 0.03 eV.", "check_against_measurements": {"summary": "The calculated electron barriers were compared with 84 published values, for cleanly laid metals and a few silicides on 16 semiconductors, and their difference between two semiconductors under one contact was 0.42 eV off (root mean square), or 0.38 eV without two partly finished cases. Diamond, SiC, GaN and ZnO were then set aside, as their barriers had been 0.6 to 1.2 eV off in separate checks of changing the contact, and on the other eleven it was 0.30 eV off, against 0.58 eV for predicting none, with barriers that were 0.16 eV too low on average, and nearly 0.4 eV on ZnS, ZnTe and CdTe. The difference between two contacts on one III–V crystal was worse than predicting none, and so was that between two nitrides or other such compounds on Si or Ge. On Ge, counting a later comparison, six of the seven contacts that were calculated under 0.35 eV measure 0.49 to 0.60. The ordered alloys, InAs, GaSb, AlSb, AlP, BP, BAs, BeTe, CdSe, the polar faces of CdS, compound contacts on any of these but Si and Ge, hole barriers, interface energies and the effect of changing the face are unchecked.", "properties": {"electron barrier": {"bar": "missed, with an error in a change of 0.42 eV, against a bar of 0.40 and 1.50 for predicting no change, once two partly finished cases are counted", "least_change_taken_as_resolved": "0.45 eV"}}, "failed": {"a barrier's change between two contacts on one III–V crystal": "an error in a change of 0.22 eV, against a bar of 0.40 and 0.17 for predicting no change", "a barrier's change between two nitrides or other such compounds on Si or Ge": "an error in a change of 0.36 eV, against a bar of 0.40 and 0.26 for predicting no change"}}, "notes": ["every interface is clean and at 0 K; the search lets the outer 3 to 4 Å of each crystal mix, which for a reactive metal can take up most or all of the contact, as that may be only 11 Å thick", "the search is short and can miss the lowest arrangement, and the barriers have no image lowering or band bending", "the k-mesh is shifted to leave out the zone's centre, so states at a band's very edge aren't sampled; a negative barrier means that the Fermi level lies in the band, and its size is rough", "VASP supplied the band edges' small steps from the k-mesh to the true extrema, and the spin–orbit shift"], "caution": "Some of these results are doubtful; see the notes after them.", "electron_barrier_eV": 0.43, "hole_barrier_eV": 0.82, "hse06_band_gap_eV": 1.24, "interface_energy_J_per_m2": -0.03, "interface_energy_with_no_reservoir_J_per_m2": 0.14, "values_are": "means over the cells", "cells_without_a_result": 0, "barrier_standard_error_eV": 0.12, "barrier_standard_error_is": "from the difference between a cell's two interfaces", "chemical_potentials_against_the_elements_eV": {"Cd": -0.57, "Te": -0.57, "Pd": 0.0}, "cells": [{"contact_face": "(311)", "contact_strains_percent": [6.2, -4.0], "area_angstrom2": 64.6, "formula": "Cd21Pd57Te23", "electron_barrier_eV": 0.43, "hole_barrier_eV": 0.82, "interface_energy_J_per_m2": -0.1, "rough_electron_barriers_at_the_semiconductors_upper_and_lower_faces_from_the_field_in_its_middle_eV": [0.53, 0.32], "k_mesh": [4, 4, 1], "largest_force_eV_per_angstrom": 0.029, "relaxation_settled": true, "thickest_mixed_layer_angstrom": 1.8, "contact_atoms": 57, "contact_atoms_over_3.6_angstrom_from_the_semiconductors": 31, "structure_from_the_learned_potential": {"lattice_angstrom": [[4.639, 4.639, 0.0], [-9.278, 4.639, 0.0], [-5.879, 0.11, 35.754]], "species": ["Pd", "Pd", "Pd", "Pd", "Pd", "Pd", "Pd", "Pd", "Pd", "Pd", "Te", "Cd", "Pd", "Pd", "Pd", "Te", "Cd", "Pd", "Pd", "Cd", "Te", "Te", "Te", "Cd", "Cd", "Cd", "Te", "Te", "Te", "Cd", "Cd", "Cd", "Te", "Te", "Te", "Cd", "Cd", "Cd", "Te", "Te", "Te", "Cd", "Cd", "Cd", "Te", "Te", "Te", "Cd", "Cd", "Cd", "Te", "Te", "Te", "Cd", "Cd", "Cd", "Pd", "Pd", "Te", "Te", "Te", "Pd", "Pd", "Pd", "Pd", "Pd", "Pd", "Pd", "Pd", "Pd", "Pd", "Pd", "Pd", "Pd", "Pd", "Pd", "Pd", "Pd", "Pd", "Pd", "Pd", "Pd", "Pd", "Pd", "Pd", "Pd", "Pd", "Pd", "Pd", "Pd", "Pd", "Pd", "Pd", "Pd", "Pd", "Pd", "Pd", "Pd", "Pd", "Pd", "Pd"], "cartesian_positions_angstrom": [[-4.95, 6.217, -13.695], [0.626, 6.164, -13.692], [-2.161, 6.205, -13.681], [-1.284, 1.548, -13.628], [1.4, 1.586, -13.579], [-3.782, 4.064, -12.513], [-0.959, 4.061, -12.429], [-6.637, 4.077, -12.384], [1.74, 4.097, -12.27], [-4.778, 8.736, -12.258], [-6.255, 6.531, -11.526], [-0.619, 6.71, -11.291], [-2.51, 1.919, -11.254], [-3.429, 6.501, -11.245], [0.305, 1.926, -10.956], [-2.342, 4.303, -10.248], [-7.804, 4.212, -9.832], [-5.117, 4.65, -9.83], [0.39, 4.71, -9.731], [3.14, 4.652, -9.681], [0.111, 2.399, -8.278], [-4.711, 6.905, -8.21], [-0.055, 6.977, -8.236], [-2.31, 2.338, -6.621], [-2.34, 6.939, -6.543], [2.297, 2.317, -6.483], [-2.32, 4.639, -4.92], [-6.959, 4.639, -4.92], [2.32, 4.639, -4.92], [0.0, 0.0, -3.28], [0.0, 4.639, -3.28], [-4.639, 4.639, -3.28], [0.0, 2.32, -1.64], [0.0, 6.959, -1.64], [-4.639, 6.959, -1.64], [-2.32, 6.959, 0.0], [2.32, 2.32, 0.0], [-2.32, 2.32, 0.0], [-6.959, 4.639, 1.64], [2.32, 4.639, 1.64], [-2.32, 4.639, 1.64], [0.0, 4.639, 3.28], [-4.639, 4.639, 3.28], [0.0, 0.0, 3.28], [0.0, 6.959, 4.92], [-4.639, 6.959, 4.92], [0.0, 2.32, 4.92], [2.326, 2.274, 6.575], [-2.323, 2.286, 6.537], [-2.316, 7.037, 6.564], [-2.357, 4.644, 8.129], [2.334, 4.622, 8.206], [-6.966, 4.653, 8.298], [-0.042, 4.35, 9.744], [-4.554, 4.854, 9.933], [4.568, 4.656, 10.022], [-4.319, 7.022, 11.519], [-0.321, 2.332, 11.499], [-1.729, 6.952, 11.503], [-2.905, 2.301, 11.589], [-6.966, 6.897, 11.721], [-0.098, 4.933, 12.465], [-5.673, 4.719, 12.559], [-2.916, 4.765, 12.558], [2.751, 4.745, 12.622], [-8.427, 4.796, 12.71], [-4.436, 2.668, 13.828], [-2.632, 7.274, 13.909], [1.062, 2.739, 13.953], [-1.656, 2.679, 13.927], [-5.423, 7.283, 13.994], [-1.363, 5.168, 15.02], [1.393, 5.199, 15.065], [-6.958, 5.169, 15.064], [-4.162, 5.141, 15.043], [-0.474, 0.54, 15.11], [-5.74, 3.036, 16.216], [-2.979, 3.047, 16.258], [-3.899, 7.681, 16.249], [-0.224, 3.061, 16.287], [2.558, 3.066, 16.309], [0.076, 5.555, 17.426], [-1.79, 0.93, 17.452], [-2.681, 5.548, 17.384], [-8.262, 5.557, 17.412], [-5.469, 5.547, 17.387], [1.256, 3.436, 18.638], [-5.212, 8.065, 18.598], [-1.527, 3.432, 18.654], [-2.409, 8.059, 18.57], [-4.28, 3.42, 18.593], [-6.766, 5.93, 19.73], [-3.977, 5.921, 19.716], [-0.28, 1.288, 19.748], [-1.228, 5.935, 19.776], [1.536, 5.941, 19.801], [-5.593, 3.806, 20.944], [-2.846, 3.828, 21.014], [-3.707, 8.428, 20.906], [-0.045, 3.82, 20.998], [2.76, 3.79, 20.948]]}, "structure_relaxed_in_r2scan": {"lattice_angstrom": [[4.639, 4.639, 0.0], [-9.278, 4.639, 0.0], [-5.877, 0.113, 35.767]], "species": ["Pd", "Pd", "Pd", "Pd", "Pd", "Pd", "Pd", "Pd", "Pd", "Pd", "Te", "Cd", "Pd", "Pd", "Pd", "Te", "Cd", "Pd", "Pd", "Cd", "Te", "Te", "Te", "Cd", "Cd", "Cd", "Te", "Te", "Te", "Cd", "Cd", "Cd", "Te", "Te", "Te", "Cd", "Cd", "Cd", "Te", "Te", "Te", "Cd", "Cd", "Cd", "Te", "Te", "Te", "Cd", "Cd", "Cd", "Te", "Te", "Te", "Cd", "Cd", "Cd", "Pd", "Pd", "Te", "Te", "Te", "Pd", "Pd", "Pd", "Pd", "Pd", "Pd", "Pd", "Pd", "Pd", "Pd", "Pd", "Pd", "Pd", "Pd", "Pd", "Pd", "Pd", "Pd", "Pd", "Pd", "Pd", "Pd", "Pd", "Pd", "Pd", "Pd", "Pd", "Pd", "Pd", "Pd", "Pd", "Pd", "Pd", "Pd", "Pd", "Pd", "Pd", "Pd", "Pd", "Pd"], "cartesian_positions_angstrom": [[-4.95, 6.236, -13.675], [0.633, 6.173, -13.689], [-2.155, 6.225, -13.684], [-1.261, 1.56, -13.631], [1.427, 1.594, -13.605], [-3.783, 4.059, -12.539], [-0.961, 4.068, -12.445], [-6.61, 4.076, -12.387], [1.742, 4.098, -12.282], [-4.755, 8.747, -12.266], [-6.278, 6.54, -11.52], [-0.605, 6.699, -11.287], [-2.492, 1.931, -11.286], [-3.421, 6.504, -11.257], [0.296, 1.931, -10.942], [-2.357, 4.316, -10.268], [-7.815, 4.218, -9.853], [-5.109, 4.644, -9.817], [0.364, 4.664, -9.731], [3.118, 4.641, -9.707], [0.105, 2.36, -8.265], [-4.711, 6.912, -8.201], [-0.05, 6.974, -8.248], [-2.319, 2.336, -6.631], [-2.332, 6.945, -6.557], [2.301, 2.316, -6.486], [-2.32, 4.639, -4.92], [-6.959, 4.639, -4.92], [2.32, 4.639, -4.92], [0.0, 0.0, -3.28], [0.0, 4.639, -3.28], [-4.639, 4.639, -3.28], [0.0, 2.32, -1.64], [0.0, 6.959, -1.64], [-4.639, 6.959, -1.64], [-2.32, 6.959, 0.0], [2.32, 2.32, 0.0], [-2.32, 2.32, 0.0], [-6.959, 4.639, 1.64], [2.32, 4.639, 1.64], [-2.32, 4.639, 1.64], [0.0, 4.639, 3.28], [-4.639, 4.639, 3.28], [0.0, 0.0, 3.28], [0.0, 6.959, 4.92], [-4.639, 6.959, 4.92], [0.0, 2.32, 4.92], [2.324, 2.278, 6.567], [-2.325, 2.282, 6.534], [-2.317, 7.028, 6.555], [-2.365, 4.639, 8.111], [2.334, 4.622, 8.192], [-6.964, 4.644, 8.262], [-0.052, 4.346, 9.743], [-4.562, 4.827, 9.945], [4.58, 4.658, 10.032], [-4.294, 7.013, 11.512], [-0.294, 2.335, 11.51], [-1.699, 6.946, 11.542], [-2.878, 2.313, 11.597], [-6.936, 6.911, 11.687], [-0.091, 4.937, 12.474], [-5.685, 4.732, 12.568], [-2.91, 4.766, 12.584], [2.736, 4.742, 12.626], [-8.443, 4.786, 12.732], [-4.445, 2.669, 13.829], [-2.645, 7.259, 13.924], [1.073, 2.729, 13.939], [-1.647, 2.672, 13.933], [-5.43, 7.272, 13.99], [-1.356, 5.157, 15.027], [1.394, 5.188, 15.062], [-6.962, 5.154, 15.063], [-4.162, 5.128, 15.051], [-0.482, 0.525, 15.111], [-5.743, 3.019, 16.226], [-2.978, 3.027, 16.265], [-3.908, 7.662, 16.255], [-0.213, 3.034, 16.281], [2.56, 3.047, 16.315], [0.08, 5.538, 17.429], [-1.787, 0.915, 17.466], [-2.68, 5.541, 17.397], [-8.261, 5.539, 17.425], [-5.47, 5.534, 17.401], [1.265, 3.431, 18.637], [-5.201, 8.061, 18.601], [-1.514, 3.437, 18.643], [-2.406, 8.057, 18.579], [-4.274, 3.425, 18.595], [-6.758, 5.944, 19.74], [-3.962, 5.936, 19.732], [-0.286, 1.312, 19.77], [-1.208, 5.947, 19.779], [1.549, 5.956, 19.802], [-5.579, 3.83, 20.952], [-2.824, 3.84, 21.012], [-3.694, 8.448, 20.914], [-0.025, 3.838, 21.009], [2.776, 3.814, 20.949]]}}, {"contact_face": "(311)", "contact_strains_percent": [1.2, -4.1], "area_angstrom2": 86.1, "formula": "Cd29Pd78Te32", "electron_barrier_eV": 0.46, "hole_barrier_eV": 0.78, "interface_energy_J_per_m2": 0.05, "rough_electron_barriers_at_the_semiconductors_upper_and_lower_faces_from_the_field_in_its_middle_eV": [0.54, 0.38], "k_mesh": [4, 4, 1], "largest_force_eV_per_angstrom": 0.031, "relaxation_settled": true, "thickest_mixed_layer_angstrom": 1.5, "contact_atoms": 78, "contact_atoms_over_3.6_angstrom_from_the_semiconductors": 45, "structure_from_the_learned_potential": {"lattice_angstrom": [[-9.278, 0.0, 0.0], [-4.639, -9.278, 0.0], [1.847, 1.237, 37.206]], "species": ["Pd", "Pd", "Pd", "Pd", "Pd", "Pd", "Pd", "Pd", "Pd", "Pd", "Pd", "Pd", "Pd", "Pd", "Cd", "Pd", "Pd", "Pd", "Pd", "Pd", "Pd", "Te", "Te", "Te", "Pd", "Te", "Cd", "Cd", "Cd", "Cd", "Te", "Te", "Te", "Te", "Cd", "Cd", "Cd", "Cd", "Te", "Te", "Te", "Te", "Cd", "Cd", "Cd", "Cd", "Te", "Te", "Te", "Te", "Cd", "Cd", "Cd", "Cd", "Te", "Te", "Te", "Te", "Cd", "Cd", "Cd", "Cd", "Te", "Te", "Te", "Te", "Cd", "Cd", "Cd", "Cd", "Te", "Te", "Te", "Te", "Cd", "Cd", "Cd", "Pd", "Pd", "Te", "Te", "Te", "Te", "Pd", "Pd", "Pd", "Pd", "Pd", "Cd", "Pd", "Pd", "Pd", "Pd", "Pd", "Pd", "Pd", "Pd", "Pd", "Pd", "Pd", "Pd", "Pd", "Pd", "Pd", "Pd", "Pd", "Pd", "Pd", "Pd", "Pd", "Pd", "Pd", "Pd", "Pd", "Pd", "Pd", "Pd", "Pd", "Pd", "Pd", "Pd", "Pd", "Pd", "Pd", "Pd", "Pd", "Pd", "Pd", "Pd", "Pd", "Pd", "Pd", "Pd", "Pd", "Pd", "Pd", "Pd", "Pd", "Pd"], "cartesian_positions_angstrom": [[-9.599, -8.732, -15.093], [-5.03, -2.126, -15.102], [-9.63, -0.786, -15.085], [-9.669, -3.447, -15.1], [-5.02, -4.773, -15.089], [-9.632, -6.096, -15.077], [-4.966, -7.412, -15.068], [-7.183, -3.457, -13.925], [-11.694, -7.43, -13.911], [-2.504, -2.103, -13.898], [-7.179, -6.108, -13.898], [-2.548, -4.788, -13.891], [-7.067, -8.748, -13.837], [-7.138, -0.798, -13.824], [-4.549, -0.748, -12.685], [-9.36, -4.795, -12.604], [-9.368, -2.062, -12.576], [-4.564, -8.725, -12.553], [-4.589, -6.048, -12.566], [-4.691, -3.397, -12.559], [-9.31, -7.447, -12.31], [-2.142, -3.444, -11.676], [-6.725, -7.46, -11.567], [-6.986, -2.228, -11.524], [-6.877, -4.822, -11.475], [-11.835, -7.341, -11.363], [-9.274, -0.343, -10.033], [-9.38, -9.06, -9.95], [-4.68, -4.699, -9.936], [-9.011, -4.838, -9.849], [-4.592, -2.25, -8.337], [-4.66, -7.079, -8.268], [-9.272, -2.452, -8.179], [-9.295, -6.979, -8.038], [-6.878, -2.309, -6.587], [-2.351, -2.309, -6.56], [-6.875, -6.962, -6.527], [-11.717, -6.958, -6.53], [-6.959, 0.0, -4.92], [-2.32, 0.0, -4.92], [-6.959, -4.639, -4.92], [-11.598, -4.639, -4.92], [-4.639, -4.639, -3.28], [-9.278, -4.639, -3.28], [0.0, 0.0, -3.28], [-4.639, 0.0, -3.28], [-4.639, -2.32, -1.64], [-9.278, -2.32, -1.64], [-4.639, -6.959, -1.64], [-9.278, -6.959, -1.64], [-11.598, -6.959, 0.0], [-6.959, -6.959, 0.0], [-6.959, -2.32, 0.0], [-2.32, -2.32, 0.0], [-11.598, -4.639, 1.64], [-6.959, -4.639, 1.64], [-6.959, 0.0, 1.64], [-2.32, 0.0, 1.64], [-9.278, -9.278, 3.28], [-4.639, -9.278, 3.28], [-4.639, -4.639, 3.28], [-9.278, -4.639, 3.28], [-9.278, -6.959, 4.92], [-4.639, -6.959, 4.92], [-4.639, -2.32, 4.92], [-9.278, -2.32, 4.92], [-2.33, -2.396, 6.617], [-6.938, -2.443, 6.516], [-11.613, -6.863, 6.548], [-6.94, -6.844, 6.554], [-7.025, -0.02, 8.052], [-7.16, -4.623, 8.238], [-6.976, -9.233, 8.189], [-11.437, -4.681, 8.327], [-4.756, -4.678, 9.659], [-9.479, -9.049, 9.815], [-9.172, -0.428, 9.878], [-11.659, -4.9, 11.035], [-6.998, -8.923, 10.972], [-6.694, -2.269, 11.228], [-6.991, -6.361, 11.364], [-2.48, -2.26, 11.458], [-11.793, -7.515, 11.459], [-9.189, -2.148, 12.224], [-9.258, -7.488, 12.282], [-4.672, -3.552, 12.34], [-4.613, -6.148, 12.355], [-4.687, -0.871, 12.36], [-9.291, -4.778, 12.432], [-4.616, -8.801, 12.457], [-6.787, -4.853, 13.629], [-2.131, -0.864, 13.648], [-11.416, -6.172, 13.673], [-2.154, -3.547, 13.678], [-6.793, -7.53, 13.68], [-11.392, -8.853, 13.688], [-6.815, -2.21, 13.768], [-8.92, -8.838, 14.87], [-4.287, -2.202, 14.876], [-4.289, -4.851, 14.882], [-8.91, -6.192, 14.885], [-8.933, -0.874, 14.893], [-8.931, -3.52, 14.896], [-4.273, -7.499, 14.907], [-11.035, -7.504, 16.108], [-6.404, -6.186, 16.093], [-11.049, -4.858, 16.081], [-6.411, -0.874, 16.111], [-6.414, -8.836, 16.083], [-6.415, -3.542, 16.102], [-1.781, -2.204, 16.089], [-13.183, -8.83, 17.308], [-8.532, -7.512, 17.304], [-3.893, -6.179, 17.308], [-8.548, -2.203, 17.304], [-3.908, -0.88, 17.293], [-8.548, -4.859, 17.296], [-3.908, -3.533, 17.289], [-1.406, -0.879, 18.5], [-10.671, -8.831, 18.514], [-6.028, -7.509, 18.506], [-10.684, -3.533, 18.492], [-6.045, -2.208, 18.505], [-10.668, -6.184, 18.508], [-6.036, -4.86, 18.502], [-3.548, -2.211, 19.689], [-8.185, -0.878, 19.706], [-8.161, -8.834, 19.71], [-3.526, -4.857, 19.707], [-8.178, -3.532, 19.703], [-12.794, -7.506, 19.719], [-8.163, -6.18, 19.703], [-5.675, -3.537, 20.913], [-10.329, -2.204, 20.888], [-5.683, -0.88, 20.897], [-5.644, -6.185, 20.906], [-10.298, -4.854, 20.911], [-5.656, -8.83, 20.937], [-10.277, -7.515, 20.935]]}, "structure_relaxed_in_r2scan": {"lattice_angstrom": [[-9.278, 0.0, 0.0], [-4.639, -9.278, 0.0], [1.816, 1.251, 37.246]], "species": ["Pd", "Pd", "Pd", "Pd", "Pd", "Pd", "Pd", "Pd", "Pd", "Pd", "Pd", "Pd", "Pd", "Pd", "Cd", "Pd", "Pd", "Pd", "Pd", "Pd", "Pd", "Te", "Te", "Te", "Pd", "Te", "Cd", "Cd", "Cd", "Cd", "Te", "Te", "Te", "Te", "Cd", "Cd", "Cd", "Cd", "Te", "Te", "Te", "Te", "Cd", "Cd", "Cd", "Cd", "Te", "Te", "Te", "Te", "Cd", "Cd", "Cd", "Cd", "Te", "Te", "Te", "Te", "Cd", "Cd", "Cd", "Cd", "Te", "Te", "Te", "Te", "Cd", "Cd", "Cd", "Cd", "Te", "Te", "Te", "Te", "Cd", "Cd", "Cd", "Pd", "Pd", "Te", "Te", "Te", "Te", "Pd", "Pd", "Pd", "Pd", "Pd", "Cd", "Pd", "Pd", "Pd", "Pd", "Pd", "Pd", "Pd", "Pd", "Pd", "Pd", "Pd", "Pd", "Pd", "Pd", "Pd", "Pd", "Pd", "Pd", "Pd", "Pd", "Pd", "Pd", "Pd", "Pd", "Pd", "Pd", "Pd", "Pd", "Pd", "Pd", "Pd", "Pd", "Pd", "Pd", "Pd", "Pd", "Pd", "Pd", "Pd", "Pd", "Pd", "Pd", "Pd", "Pd", "Pd", "Pd", "Pd", "Pd", "Pd", "Pd"], "cartesian_positions_angstrom": [[-9.59, -8.738, -15.094], [-5.013, -2.133, -15.106], [-9.613, -0.795, -15.089], [-9.648, -3.454, -15.107], [-5.025, -4.779, -15.092], [-9.632, -6.107, -15.097], [-4.964, -7.42, -15.08], [-7.171, -3.464, -13.941], [-11.713, -7.432, -13.923], [-2.483, -2.112, -13.917], [-7.202, -6.108, -13.91], [-2.559, -4.795, -13.918], [-7.075, -8.755, -13.856], [-7.14, -0.806, -13.833], [-4.546, -0.77, -12.703], [-9.368, -4.811, -12.619], [-9.33, -2.098, -12.569], [-4.571, -8.753, -12.561], [-4.606, -6.08, -12.576], [-4.685, -3.415, -12.549], [-9.342, -7.467, -12.326], [-2.138, -3.437, -11.686], [-6.76, -7.505, -11.558], [-6.936, -2.252, -11.518], [-6.9, -4.854, -11.491], [-11.86, -7.36, -11.364], [-9.267, -0.306, -10.017], [-9.356, -9.061, -9.955], [-4.702, -4.735, -9.942], [-9.023, -4.794, -9.854], [-4.586, -2.257, -8.331], [-4.659, -7.066, -8.225], [-9.274, -2.421, -8.163], [-9.31, -6.954, -8.051], [-6.869, -2.309, -6.593], [-2.36, -2.312, -6.561], [-6.904, -6.958, -6.533], [-11.707, -6.955, -6.525], [-6.959, 0.0, -4.92], [-2.32, 0.0, -4.92], [-6.959, -4.639, -4.92], [-11.598, -4.639, -4.92], [-4.639, -4.639, -3.28], [-9.278, -4.639, -3.28], [0.0, 0.0, -3.28], [-4.639, 0.0, -3.28], [-4.639, -2.32, -1.64], [-9.278, -2.32, -1.64], [-4.639, -6.959, -1.64], [-9.278, -6.959, -1.64], [-11.598, -6.959, 0.0], [-6.959, -6.959, 0.0], [-6.959, -2.32, 0.0], [-2.32, -2.32, 0.0], [-11.598, -4.639, 1.64], [-6.959, -4.639, 1.64], [-6.959, 0.0, 1.64], [-2.32, 0.0, 1.64], [-9.278, -9.278, 3.28], [-4.639, -9.278, 3.28], [-4.639, -4.639, 3.28], [-9.278, -4.639, 3.28], [-9.278, -6.959, 4.92], [-4.639, -6.959, 4.92], [-4.639, -2.32, 4.92], [-9.278, -2.32, 4.92], [-2.332, -2.402, 6.62], [-6.939, -2.458, 6.508], [-11.615, -6.868, 6.546], [-6.942, -6.844, 6.555], [-7.01, -0.032, 8.034], [-7.143, -4.629, 8.234], [-6.964, -9.238, 8.165], [-11.406, -4.688, 8.308], [-4.74, -4.674, 9.665], [-9.479, -9.071, 9.822], [-9.164, -0.394, 9.868], [-11.632, -4.905, 11.006], [-6.996, -8.933, 10.944], [-6.665, -2.296, 11.228], [-7.015, -6.355, 11.377], [-2.441, -2.268, 11.448], [-11.8, -7.522, 11.47], [-9.153, -2.144, 12.232], [-9.259, -7.495, 12.286], [-4.645, -3.552, 12.35], [-4.619, -6.146, 12.356], [-4.665, -0.882, 12.37], [-9.294, -4.787, 12.459], [-4.619, -8.8, 12.452], [-6.768, -4.84, 13.638], [-2.114, -0.855, 13.645], [-11.424, -6.18, 13.692], [-2.145, -3.548, 13.685], [-6.792, -7.524, 13.695], [-11.372, -8.86, 13.702], [-6.79, -2.204, 13.772], [-8.903, -8.836, 14.879], [-4.282, -2.197, 14.884], [-4.282, -4.848, 14.886], [-8.917, -6.19, 14.879], [-8.928, -0.87, 14.892], [-8.924, -3.514, 14.899], [-4.277, -7.499, 14.9], [-11.042, -7.501, 16.12], [-6.419, -6.186, 16.099], [-11.06, -4.854, 16.08], [-6.42, -0.866, 16.117], [-6.417, -8.838, 16.091], [-6.423, -3.544, 16.112], [-1.792, -2.202, 16.089], [-13.189, -8.82, 17.318], [-8.541, -7.509, 17.318], [-3.904, -6.17, 17.324], [-8.556, -2.198, 17.313], [-3.918, -0.875, 17.311], [-8.565, -4.858, 17.299], [-3.918, -3.527, 17.3], [-1.407, -0.875, 18.513], [-10.677, -8.828, 18.531], [-6.033, -7.503, 18.525], [-10.694, -3.53, 18.503], [-6.053, -2.204, 18.514], [-10.671, -6.181, 18.528], [-6.046, -4.855, 18.508], [-3.55, -2.208, 19.712], [-8.185, -0.875, 19.723], [-8.158, -8.835, 19.735], [-3.531, -4.853, 19.728], [-8.183, -3.53, 19.716], [-12.795, -7.506, 19.74], [-8.171, -6.18, 19.719], [-5.681, -3.528, 20.929], [-10.332, -2.197, 20.907], [-5.688, -0.872, 20.914], [-5.656, -6.172, 20.92], [-10.312, -4.844, 20.933], [-5.66, -8.821, 20.966], [-10.276, -7.513, 20.96]]}}, {"contact_face": "(100)", "contact_strains_percent": [6.2, 6.2], "area_angstrom2": 43.0, "formula": "Cd13Pd38Te15", "electron_barrier_eV": 0.39, "hole_barrier_eV": 0.85, "interface_energy_J_per_m2": -0.05, "rough_electron_barriers_at_the_semiconductors_upper_and_lower_faces_from_the_field_in_its_middle_eV": [0.05, 0.73], "depth_of_the_deepest_atom_whose_bonding_differs_from_the_bulks_angstrom": 5.0, "k_mesh": [4, 4, 1], "largest_force_eV_per_angstrom": 0.052, "relaxation_settled": true, "thickest_mixed_layer_angstrom": 4.1, "contact_atoms": 38, "contact_atoms_over_3.6_angstrom_from_the_semiconductors": 14, "structure_from_the_learned_potential": {"lattice_angstrom": [[4.639, 4.639, 0.0], [-4.639, 4.639, 0.0], [1.665, 2.632, 34.463]], "species": ["Pd", "Pd", "Pd", "Pd", "Pd", "Te", "Cd", "Pd", "Te", "Pd", "Pd", "Pd", "Te", "Te", "Cd", "Cd", "Te", "Te", "Cd", "Cd", "Te", "Te", "Cd", "Cd", "Te", "Te", "Cd", "Cd", "Te", "Te", "Cd", "Cd", "Te", "Pd", "Te", "Cd", "Cd", "Pd", "Pd", "Pd", "Pd", "Pd", "Pd", "Pd", "Te", "Pd", "Pd", "Pd", "Pd", "Pd", "Pd", "Pd", "Pd", "Pd", "Pd", "Pd", "Pd", "Pd", "Pd", "Pd", "Pd", "Pd", "Pd", "Pd", "Pd", "Pd"], "cartesian_positions_angstrom": [[3.461, 4.258, -13.231], [-0.287, 2.379, -13.181], [-3.142, 3.286, -13.144], [0.64, 5.161, -13.03], [-2.146, 6.137, -12.98], [-1.253, 4.108, -11.485], [0.53, 0.566, -11.294], [2.5, 6.198, -11.17], [2.145, 3.525, -11.174], [-0.125, 7.058, -10.934], [0.564, 4.708, -9.489], [3.686, 4.663, -9.206], [0.038, 7.003, -8.218], [0.028, 2.329, -8.22], [-2.249, 2.327, -6.565], [2.327, 2.299, -6.572], [-2.32, 4.639, -4.92], [2.32, 4.639, -4.92], [4.639, 4.639, -3.28], [0.0, 4.639, -3.28], [0.0, 2.32, -1.64], [0.0, 6.959, -1.64], [2.32, 6.959, 0.0], [2.32, 2.32, 0.0], [-2.32, 4.639, 1.64], [2.32, 4.639, 1.64], [4.639, 4.639, 3.28], [0.0, 4.639, 3.28], [0.0, 2.32, 4.92], [0.0, 6.959, 4.92], [2.342, 7.03, 6.468], [2.221, 2.23, 6.754], [2.894, 4.706, 8.219], [-3.691, 4.965, 8.392], [-1.164, 4.411, 8.388], [0.426, 6.923, 8.706], [0.453, 2.212, 10.432], [1.394, 5.007, 10.444], [-2.332, 3.188, 10.509], [-1.45, 5.973, 10.519], [4.112, 4.051, 10.611], [-0.469, 4.053, 12.363], [-1.373, 1.316, 12.39], [2.215, 3.166, 12.394], [0.495, 6.854, 12.372], [-3.258, 5.084, 12.417], [4.158, 4.075, 14.171], [-1.385, 5.966, 14.178], [-2.34, 3.169, 14.185], [1.363, 5.026, 14.198], [0.43, 2.249, 14.228], [2.297, 3.17, 15.977], [-3.257, 5.035, 15.961], [0.442, 6.878, 16.002], [-0.485, 4.097, 15.988], [3.226, 5.946, 15.974], [0.452, 2.238, 17.755], [4.155, 4.105, 17.716], [-1.412, 5.947, 17.75], [-2.349, 3.166, 17.729], [1.367, 5.029, 17.762], [3.228, 5.934, 19.505], [2.335, 3.189, 19.506], [-3.274, 4.98, 19.505], [0.426, 6.925, 19.528], [-0.529, 4.082, 19.501]]}, "structure_relaxed_in_r2scan": {"lattice_angstrom": [[4.639, 4.639, 0.0], [-4.639, 4.639, 0.0], [1.675, 2.627, 34.444]], "species": ["Pd", "Pd", "Pd", "Pd", "Pd", "Te", "Cd", "Pd", "Te", "Pd", "Pd", "Pd", "Te", "Te", "Cd", "Cd", "Te", "Te", "Cd", "Cd", "Te", "Te", "Cd", "Cd", "Te", "Te", "Cd", "Cd", "Te", "Te", "Cd", "Cd", "Te", "Pd", "Te", "Cd", "Cd", "Pd", "Pd", "Pd", "Pd", "Pd", "Pd", "Pd", "Te", "Pd", "Pd", "Pd", "Pd", "Pd", "Pd", "Pd", "Pd", "Pd", "Pd", "Pd", "Pd", "Pd", "Pd", "Pd", "Pd", "Pd", "Pd", "Pd", "Pd", "Pd"], "cartesian_positions_angstrom": [[3.464, 4.261, -13.206], [-0.324, 2.396, -13.19], [-3.134, 3.299, -13.144], [0.639, 5.136, -13.034], [-2.13, 6.14, -12.996], [-1.266, 4.131, -11.474], [0.545, 0.603, -11.284], [2.511, 6.177, -11.174], [2.184, 3.49, -11.142], [-0.074, 7.069, -10.923], [0.555, 4.691, -9.467], [3.707, 4.632, -9.177], [0.03, 6.966, -8.203], [-0.005, 2.317, -8.236], [-2.258, 2.334, -6.565], [2.3, 2.3, -6.595], [-2.32, 4.639, -4.92], [2.32, 4.639, -4.92], [4.639, 4.639, -3.28], [0.0, 4.639, -3.28], [0.0, 2.32, -1.64], [0.0, 6.959, -1.64], [2.32, 6.959, 0.0], [2.32, 2.32, 0.0], [-2.32, 4.639, 1.64], [2.32, 4.639, 1.64], [4.639, 4.639, 3.28], [0.0, 4.639, 3.28], [0.0, 2.32, 4.92], [0.0, 6.959, 4.92], [2.334, 7.038, 6.48], [2.24, 2.21, 6.734], [2.858, 4.692, 8.238], [-3.693, 4.95, 8.368], [-1.18, 4.424, 8.37], [0.458, 6.924, 8.726], [0.438, 2.22, 10.463], [1.346, 5.021, 10.481], [-2.306, 3.164, 10.522], [-1.469, 5.999, 10.486], [4.139, 4.068, 10.601], [-0.504, 4.065, 12.371], [-1.369, 1.295, 12.403], [2.213, 3.188, 12.392], [0.476, 6.861, 12.42], [-3.244, 5.1, 12.403], [4.166, 4.078, 14.186], [-1.393, 5.979, 14.195], [-2.35, 3.173, 14.193], [1.355, 5.031, 14.207], [0.433, 2.253, 14.217], [2.285, 3.187, 15.988], [-3.249, 5.046, 15.974], [0.444, 6.879, 16.007], [-0.505, 4.08, 15.989], [3.244, 5.936, 15.976], [0.448, 2.237, 17.754], [4.15, 4.104, 17.717], [-1.403, 5.949, 17.742], [-2.352, 3.157, 17.726], [1.364, 5.037, 17.755], [3.235, 5.931, 19.51], [2.316, 3.198, 19.506], [-3.256, 4.987, 19.506], [0.422, 6.934, 19.492], [-0.538, 4.07, 19.499]]}}], "notes_on_the_results": {"notes": ["in cell 3 the two interfaces together are rich in the semiconductor's anions, as the search could choose among a face's endings and add atoms; a real contact with fewer to draw on could have another barrier", "at electron barriers under 0.12 eV the Fermi level is inside r²SCAN's own conduction band, whose electrons may hold the barrier up", "in all of its cells the two crystals have mixed, so the interface isn't abrupt: the barrier there is that of the mixed layer found, and not of the contact's own crystal and face, and the interface energy includes the heat of that reaction, as far as this thin cell and short search let it go", "the search could add or remove atoms at the chemical potentials given, as if from a reservoir, and the interface energy includes what that gained; had the two crystals been their only source, with pure elements left over, the same cells would give 0.14 J/m², or less if those elements reacted in turn", "the calculated gap is 0.2 to 0.4 eV narrower than the measured one"]}, "run_times": ["structure search with the learned potential PET-MAD, 4 runs (66 to 149 atoms): 571 to 925 s each on 16 vCPUs (AMD EPYC).", "r²SCAN relaxation in our DFT code, 3 runs (66 to 139 atoms): 70 to 313 s each on 16 vCPUs (AMD EPYC, Intel Xeon).", "r²SCAN single point in our DFT code (101 atoms): 812 s on 16 vCPUs (AMD EPYC).", "r²SCAN single point in our DFT code (139 atoms): 290 s on 60 vCPUs (AMD EPYC).", "r²SCAN single point in our DFT code (66 atoms): 138 s on 16 vCPUs (Intel Xeon)."]}